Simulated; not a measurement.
{"title": "Cl₂ breaking the last Si–O back bond of (*O)SiF₃, on α-quartz SiO₂(10-10) with 7.6 vicinal silanols per nm² (after 2 HF)", "sort": "cleavage of the last back bond", "process": "chemical etching, by neutral molecules or atoms in a vacuum, with no ions, light or solvent", "equation": "(*O)SiF₃ + Cl₂(g) → *OCl + SiClF₃(g)", "notation": "A star marks an atom that is bound to the rest of the solid, a dot a dangling bond, and (g) one molecule or atom in the gas.", "surface": "α-quartz SiO₂(10-10) with 7.6 vicinal silanols per nm². On the reacting Si atom, F took the place of OH. The surface had already been through (*O)₃SiF + HF(g) → (*O)₂SiF₂ + *OH. Then came (*O)₂SiF₂ + HF(g) → (*O)SiF₃ + *OH. Each earlier step gave the lowest such product that a search found, whatever its barrier.", "molecules": ["Cl₂, chlorine"], "series": [{"series": "A molecule breaks one of a surface atom's bonds (the proton's relay: none; the surface: α-quartz SiO₂(10-10) with 7.6 vicinal silanols per nm²; the site: 1; the bond: to *O (a back bond); the atom's end groups: F₃; the atom's bonds to the solid: 1; the earlier steps: 2 × HF)", "what_changes": "the etchant", "here": "Cl₂"}, {"series": "A molecule breaks one of a surface atom's bonds (the etchant: Cl₂; the proton's relay: none; the atom's end groups: F₃; the atom's bonds to the solid: 1; the earlier steps: 2 × HF; the kind of bond: one to the solid)", "what_changes": "the surface and its site", "here": "α-quartz SiO₂(10-10) with 7.6 vicinal silanols per nm²; site 1; (*O)SiF₃; bond to *O (a back bond)"}, {"series": "A molecule breaks one of a surface atom's bonds (the etchant: Cl₂; the proton's relay: none; the surface: α-quartz SiO₂(10-10) with 7.6 vicinal silanols per nm²; the site: 1; the atom's end groups at first: F; the kind of bond: one to the solid; the earlier steps' gas: HF)", "what_changes": "the number of earlier steps on that atom", "here": "2, (*O)SiF₃, bond to *O (a back bond)"}], "method": {"slab": "The slab was cut from the bulk crystal, with six planes of Si. Its lowest layers are held at the bulk's places, and their cut bonds are capped with OH. Its top was annealed with the learned potential PET-MAD-S 1.6, and r²SCAN+rVV10 then chose among several forms. For this record DFT relaxed all but the 50 held atoms of the slab's 123 (Si₃₀H₂₁O₆₉F₃), in a periodic cell of 11.12 by 11.80 Å at 85° (1.31 nm²) that is 25 Å high. The cell's sides and the held atoms' places were set beforehand, with our DFT code, another plane-wave PAW code.", "dft": "Plane-wave PAW DFT in VASP 6.6.1, with a cutoff of 500 eV, the Γ point alone, Gaussian smearing of 0.01 eV and a dipole correction. Each gas is one molecule in a box, at the same cutoff. The PAW datasets are VASP's Cl_h, F_GW_new, H_GW, O_GW_new and Si, whose projectors are applied in real space on slabs. Structures were converged on r²SCAN+rVV10's own forces, to 0.03 eV/Å unless a doubt says otherwise, by our optimiser, in which a learned potential only chooses the next point. Each energy is then a single point from a fresh start, with its total moment held at a whole number. Where a closed shell on a slab had orbitals that polarise easily, or a narrow gap, a start with opposed moments was tried too, and a triplet if that won, if the gap was narrow or, in r²SCAN+rVV10, if one atom had filled and empty levels close together. A molecule with a small gap was tried at other total moments. Other methods began from r²SCAN+rVV10's moments, and on a slab kept an open shell's total. The lowest state is given, and that search can miss a lower one. The values in HSE06-D3(BJ), rev-vdW-DF2 and RPBE are such single points on r²SCAN+rVV10's structures, and not those methods' own minima or saddles. RPBE has no dispersion term, so can put a state that dispersion binds, as it does a large adsorbed molecule, far too high. Short launches in RPBE start each run, seed its spins, and print the charges of r²SCAN+rVV10's orbitals, which they then hold still. Their energies and forces, of which VASP can warn, aren't used. HSE06's exact exchange is on VASP's coarser grid (PRECFOCK = Fast), which by an estimate puts about 1% of such cases off by 0.02 to 0.05 eV, or over 10% of a small value.", "search": "Paths were searched with the potential PET-MAD (PET-MAD-S 1.6, learned from r²SCAN without spin), with D3(BJ) added. From 1 choice of reacting atoms it relaxed 165 poses with the bonds half made, tried to climb from 15 of them to saddles, and drove the bonds from 16 other starts, and found 4 paths, repeats included. 2 of the lowest paths were then tried in DFT. The record gives one that runs downhill from the gas if there is one, and otherwise the lowest, preferring those without side reactions. Each saddle has a negative curvature in DFT, and was followed down on both sides. A lower path, or another reaction altogether, may exist. Any barrier between the gas and the path's start wasn't searched for in DFT. Beside those counts, a second search from 26 new starts, with another learned potential, offered DFT no further path. Paths that begin after some other reaction were refused. The lowest product was also sought by a second search, from new starts.", "clusters": "A value “on a cluster” is the slab's in HSE06-D3(BJ), plus the named method's less HSE06-D3(BJ)'s on H3Cl2F3OSi2, which is cut from each structure around the reacting atoms, with H on its 3 cut bonds. A gas is its own cluster. Those runs are PySCF's, all-electron and scalar-relativistic (X2C), with density fitting and no counterpoise correction. The functionals are in x2c-TZVPPall with added diffuse functions, and the VV10 and rVV10 terms are evaluated on densities that were converged without them. CCSD(T) is on restricted Hartree–Fock orbitals in x2c-TZVPPall, with a frozen core, and without the empty natural orbitals that MP2 and HSE06 hardly fill. MP2 adds those orbitals and the step to x2c-QZVPPall with diffuse functions, without extrapolating. Whatever the cluster leaves out, such as most of a molecule's binding by dispersion, stays the hybrid's. As a test of the cut, the change from r²SCAN+rVV10 to HSE06-D3(BJ) in the reaction energy differs by 0.00 eV between cluster and slab, or 0% of that value. In six steps of deposition, ωB97M-V's values on a cluster lay a mean 0.07 eV (6%) from its values on the whole slab in our DFT code, mostly binding more, and 0.19 eV (25%) for one adsorption.", "zero_point_terms": "They are harmonic, from the vibrations of 8 atoms at and around the reacting bonds, with all the others held. DFT's are from central differences of 0.03 Å, which soften the turning of an X–H, so that a free H₂'s or HF's reads up to about 200i cm⁻¹. "}, "known_errors": ["Where 17 saddles from the same search were set against experiments, mostly for small molecules on silicon and metals, r²SCAN+rVV10's energy from the gas was off by 0.38 eV on average (70% of their mean size), and too low in 16. Against seven measured activation energies of eliminations from silanes, halodisilanes and germanes in the gas, r²SCAN+rVV10 with zero-point terms was off by 0.18 eV on average (8%), and missed our mark on the changes between like reactions (0.28 eV off, or about 100% of their mean size). On those molecules ωB97M-V (7%) and CCSD(T) (5%) met our marks. The highest step of one atom's removal didn't predict the measured activation energies of eight whole etches of Si and SiO₂, and missed our mark. Three of those, all by halogens or their atoms, had a stage for which no path to a stable product was found, and the other five were off by 0.8 eV on average (about 80%). These checks, and any counts of repeated searches, are from calculations in our DFT code, another code. The quickest 26 of 28 steps that were searched afresh in both codes had the same sort of outcome, though in one a search found only a part of the path. Their r²SCAN+rVV10 barriers and other energies differed by a mean 0.018 eV (under 2%), and by at most 0.05 eV but for two reaction energies (0.13 and 0.28 eV), whose searches probably found different products. The other 2 weren't compared.", "In a random 44 steps with a whole barrier, a harder search from another seed moved that by a mean 0.04 eV (3%), and lowered no highest saddle by over 0.05 eV, but in two it found only a barrier 0.3 or 0.5 eV (5 or 48%) higher. Of eight with a partial or stray path, it lowered one by 1.05 eV (75% of those barriers' mean). Of 11 with no barrier, it gave a saddle in one. ", "Energies are electronic ones, extrapolated to no smearing, with no zero-point, thermal or entropy terms and no spin–orbit coupling. They hold for this slab and coverage, and the slab's size wasn't varied for this case.", "A surface that earlier steps prepared may not be in its lowest form. "], "doubts": ["In this step both of the molecule's halves form new bonds. A step in which one atom is taken and the rest escapes as a radical wasn't searched, and may be easier.", "Some of these results are doubtful; see the notes after them."], "reacting_bonds": {"mechanism_searched": "The reacting Si atom gains Cl, and the O atom from which it parts gains Cl.", "site_and_mechanism": "directly", "bonds_to_form": ["Si71–Cl124", "O77–Cl125"], "bonds_to_break": ["Cl124–Cl125", "Si71–O77"]}, "outcome": "One saddle was found on the path.", "values": [{"quantity": "barrier", "definition": "The energy of the saddle less that of the path's start.", "eV": null, "withheld_because": ["The single point of the saddle, whose energy is the one used, lies 0.55 eV below the run that made its structure, so the two are probably in different electronic states."]}, {"quantity": "saddle's energy from the gas", "definition": "The energy of the saddle less that of the reactants apart. It's negative where the saddle lies below the gas's level.", "eV": null, "withheld_because": ["The single point of the saddle, whose energy is the one used, lies 0.55 eV below the run that made its structure, so the two are probably in different electronic states."]}, {"quantity": "reverse barrier", "definition": "The energy of the saddle less that of the path's end.", "eV": null, "withheld_because": ["The single point of the saddle, whose energy is the one used, lies 0.55 eV below the run that made its structure, so the two are probably in different electronic states."]}, {"quantity": "largest rise", "definition": "Each method's own largest rise from one state to a later one, between the reactants and the products, among the states that it calculated. In r²SCAN+rVV10 it's from the path's start to the saddle.", "eV": null, "withheld_because": ["The single point of the saddle, whose energy is the one used, lies 0.55 eV below the run that made its structure, so the two are probably in different electronic states."]}, {"quantity": "adsorption energy", "definition": "The energy of the path's start less that of the reactants apart. It's negative where the gas binds, before it reacts. Only places near the reacting sites were searched.", "eV": {"r²SCAN+rVV10": -0.32, "CCSD(T) on a cluster": -0.26, "HSE06-D3(BJ)": -0.28, "rev-vdW-DF2": -0.29, "RPBE": 0.13, "ωB97M-V on a cluster": -0.27}, "agreement": "The slab's 3 methods with dispersion agree on the sign, and span 0.04 eV, or 12% of r²SCAN+rVV10's value. RPBE, without dispersion, has the opposite sign to r²SCAN+rVV10.", "zero_point_term_to_add_eV": {"r²SCAN+rVV10": 0.02}}, {"quantity": "reaction energy", "definition": "The energy of the products apart less that of the reactants apart. It's negative where the step releases energy. The surface after was relaxed from this path's end, and may not be in its lowest form.", "eV": {"r²SCAN+rVV10": 1.44, "CCSD(T) on a cluster": 1.51, "HSE06-D3(BJ)": 1.44, "rev-vdW-DF2": 1.28, "RPBE": 0.98, "ωB97M-V on a cluster": 1.45}, "agreement": "The slab's 3 methods with dispersion agree on the sign, and span 0.16 eV, or 11% of r²SCAN+rVV10's value. RPBE, without dispersion, has the same sign as r²SCAN+rVV10.", "zero_point_term_to_add_eV": {"r²SCAN+rVV10": -0.02}}, {"quantity": "reaction energy before anything leaves", "definition": "The energy of the path's end less that of the reactants apart.", "eV": {"r²SCAN+rVV10": 1.15, "CCSD(T) on a cluster": 1.25, "HSE06-D3(BJ)": 1.17, "rev-vdW-DF2": 1.05, "RPBE": 1.15, "ωB97M-V on a cluster": 1.18}, "agreement": "The slab's 3 methods with dispersion agree on the sign, and span 0.12 eV, or 10% of r²SCAN+rVV10's value. RPBE, without dispersion, has the same sign as r²SCAN+rVV10.", "zero_point_term_to_add_eV": {"r²SCAN+rVV10": -0.01}}, {"quantity": "desorption energy of what leaves", "definition": "The energy of the products apart less that of the path's end. It includes the surface's relaxation afterwards, and no barrier to it was searched for.", "eV": {"r²SCAN+rVV10": 0.29, "CCSD(T) on a cluster": 0.26, "HSE06-D3(BJ)": 0.27, "rev-vdW-DF2": 0.23, "RPBE": -0.17, "ωB97M-V on a cluster": 0.27}, "agreement": "The slab's 3 methods with dispersion agree on the sign, and span 0.06 eV, or 21% of r²SCAN+rVV10's value. RPBE, without dispersion, has the opposite sign to r²SCAN+rVV10.", "zero_point_term_to_add_eV": {"r²SCAN+rVV10": -0.01}}], "notes": ["A separate search over sites and conformers found no product of this equation alone that lies more than 0.05 eV below this path's.", "No rate is given, since the barrier or the vibrations that were calculated don't support one.", "CCSD(T) on a cluster gave no energy for the saddle. A closed shell or a doublet on the cluster can't stand for the slab's spin.", "ωB97M-V on a cluster gave no energy for the saddle. A closed shell or a doublet on the cluster can't stand for the slab's spin."], "states": {"about": "All of these are r²SCAN+rVV10's, unless a key names another method. An atom's number is its place in the cell, and a bonded neighbour is any atom within about 1.3 times the sum of the covalent radii, which at a saddle can be a mere contact. Energies count from the surface before the step, with any arriving gas far away. An imaginary wavenumber is from DFT's curvature along a direction that the optimiser's model gave, so its size is roughly a lower limit. An atom's moment is that within its Voronoi cell. A slab's gap and edges are those of the whole thin slab at its k-points, surface states and underside included, so they aren't the material's own. Where a molecule has no bound empty level, its LUMO is a state of its box. The dipole is the whole cell's, and is positive where its positive end is on top. Bader's charges are from VASP's smooth valence density, in basins that critic2 found, and in tests lay up to 0.23 e from those of our DFT code (about 6% of Si's, and 10% of H's). ", "in_order": [{"state": "the surface before the step", "is": "a minimum", "lengths_Å": {"Si71–O77": 1.6}, "bonded_neighbours_Å": {"Si71": "F119 1.57, F120 1.57, F122 1.57, O77 1.60", "O77": "Si71 1.60, Si67 1.64"}, "bader_charges_e": {"Si71": 3.28, "O77": -1.62}, "gap_eV": {"r²SCAN+rVV10": 6.17, "HSE06-D3(BJ)": 7.29}, "band_edges_from_the_vacuum_eV": {"r²SCAN+rVV10": {"highest_filled": -8.33, "lowest_empty": -2.16}, "HSE06-D3(BJ)": {"highest_filled": -9.28, "lowest_empty": -2.0}}, "dipole_e_Å": -0.33, "angles_deg": {"Si71–O77–Si67": 134}}, {"state": "the arriving gas", "is": "a molecule of Cl₂", "lengths_Å": {"Cl124–Cl125": 1.99}, "bonded_neighbours_Å": {"Cl124": "Cl125 1.99", "Cl125": "Cl124 1.99"}, "bader_charges_e": {"Cl124": 0.0, "Cl125": 0.0}, "homo_lumo_gap_eV": {"r²SCAN+rVV10": 3.5, "HSE06-D3(BJ)": 4.8}}, {"state": "the path's start", "is": "a minimum", "energy_eV": -0.32, "lengths_Å": {"Si71–Cl124": 5.24, "O77–Cl125": 4.06, "Cl124–Cl125": 2.0, "Si71–O77": 1.6}, "bonded_neighbours_Å": {"Si71": "F122 1.57, F119 1.57, F120 1.57, O77 1.60", "O77": "Si71 1.60, Si67 1.64", "Cl124": "Cl125 2.00", "Cl125": "Cl124 2.00"}, "bader_charges_e": {"Si71": 3.28, "O77": -1.62, "Cl124": -0.03, "Cl125": 0.01, "sum over the atoms from the gas": -0.02}, "gap_eV": {"r²SCAN+rVV10": 3.62, "HSE06-D3(BJ)": 4.93}, "dipole_e_Å": -0.36}, {"state": "the saddle", "is": "a saddle", "lengths_Å": {"Si71–Cl124": 2.25, "O77–Cl125": 2.15, "Cl124–Cl125": 2.77, "Si71–O77": 1.77}, "angles_deg": {"Cl125–Cl124–Si71": 71, "O77–Si71–Cl124": 85, "Cl124–Cl125–O77": 66, "Si71–O77–Cl125": 97}, "imaginary_wavenumber_per_cm": 345, "bonded_neighbours_Å": {"Si71": "F119 1.58, F122 1.59, F120 1.64, O77 1.77, Cl124 2.25", "O77": "Si67 1.72, Si71 1.77", "Cl124": "Si71 2.25", "Cl125": "none"}, "bader_charges_e": {"Si71": 3.24, "O77": -1.34, "Cl124": -0.37, "Cl125": 0.08}, "moments_muB": {"cell": 2.0, "Cl125": 1.06, "Cl124": 0.48, "O77": 0.38}, "gap_eV": {"r²SCAN+rVV10": 0.85, "HSE06-D3(BJ)": 2.08}, "dipole_e_Å": -0.42}, {"state": "the path's end", "is": "a minimum", "energy_eV": 1.15, "lengths_Å": {"Si71–Cl124": 1.99, "O77–Cl125": 1.68, "Cl124–Cl125": 3.83, "Si71–O77": 5.06}, "bonded_neighbours_Å": {"Si71": "F120 1.56, F122 1.56, F119 1.57, Cl124 1.99", "O77": "Si67 1.67, Cl125 1.68", "Cl124": "Si71 1.99", "Cl125": "O77 1.68"}, "bader_charges_e": {"Si71": 3.21, "O77": -1.06, "Cl124": -0.73, "Cl125": 0.24}, "gap_eV": {"r²SCAN+rVV10": 4.07, "HSE06-D3(BJ)": 5.59}, "dipole_e_Å": -0.23}, {"state": "the surface after the step", "is": "a minimum", "lengths_Å": {"O77–Cl125": 1.68}, "bonded_neighbours_Å": {"O77": "Si67 1.67, Cl125 1.68", "Cl125": "O77 1.68"}, "bader_charges_e": {"O77": -1.06, "Cl125": 0.24}, "gap_eV": {"r²SCAN+rVV10": 3.95, "HSE06-D3(BJ)": 5.44}, "band_edges_from_the_vacuum_eV": {"r²SCAN+rVV10": {"highest_filled": -7.73, "lowest_empty": -3.78}, "HSE06-D3(BJ)": {"highest_filled": -8.56, "lowest_empty": -3.12}}, "dipole_e_Å": -0.24}, {"state": "the leaving gas", "is": "a molecule of SiClF₃", "lengths_Å": {"Si71–Cl124": 2.0}, "bonded_neighbours_Å": {"Si71": "F119 1.57, F120 1.57, F122 1.57, Cl124 2.00", "Cl124": "Si71 2.00"}, "bader_charges_e": {"Si71": 3.22, "Cl124": -0.73}, "homo_lumo_gap_eV": {"r²SCAN+rVV10": 8.68, "HSE06-D3(BJ)": 9.21}}]}, "structures": {"about": "Positions in Å of the reacting groups and the atoms that hold them, with the vacuum along +z. The minima and saddles are r²SCAN+rVV10's. The slab is periodic in its plane, so two bonded atoms may be printed a cell apart.", "the path's start": "Si67 5.25 7.19 13.60; Si71 4.62 9.37 15.54; O77 5.14 8.71 14.18; F119 5.79 9.57 16.56; F120 4.04 10.82 15.28; F122 3.51 8.52 16.25; Cl124 6.73 5.25 17.97; Cl125 7.48 6.70 16.81", "the saddle": "Si67 5.14 7.12 13.72; Si71 4.12 9.58 15.90; O77 4.93 8.38 14.88; F119 5.06 10.09 17.06; F120 4.60 10.75 14.84; F122 2.63 10.12 16.01; Cl124 3.46 7.81 17.11; Cl125 6.13 7.49 16.44", "the path's end": "Si67 5.27 7.23 13.57; Si71 2.37 10.05 17.87; O77 5.23 8.88 13.86; F119 3.91 10.40 17.83; F120 1.67 10.80 16.69; F122 1.79 10.57 19.23; Cl124 2.13 8.07 17.72; Cl125 4.87 9.42 15.41"}, "notes_on_the_results": {"doubts": ["The total spin changes between the path's start and the saddle. The crossing between the spin states wasn't calculated, and may lie higher or slow the step.", "The total spin changes between the saddle and the path's end. The crossing between the spin states wasn't calculated, and may lie higher or slow the step."]}, "run_times": ["search for the lowest product with the learned potential PET-MAD and D3(BJ), 3 runs (121 to 125 atoms): 318 to 834 s each on 16 vCPUs (AMD EPYC, Intel Xeon).", "relaxations with the learned potential PET-MAD and D3(BJ) (123 atoms): 735 s on 8 vCPUs (AMD EPYC).", "search for the step's paths with the learned potential PET-MAD and D3(BJ) (125 atoms): 5,900 s on 16 vCPUs (AMD EPYC).", "starts for a second search with the learned potential PET-MAD and D3(BJ) (125 atoms): 566 s on 8 vCPUs (AMD EPYC).", "searches for saddles and their ends with a learned potential, and not DFT (125 atoms): 203 s on one shared H100.", "first guesses at the step's saddles with the learned potential PET-MAD and D3(BJ) (125 atoms): 613 s on 16 vCPUs (AMD EPYC).", "relaxations with a learned potential, and not DFT (120 atoms): 19 s on one shared H100.", "checks of the proposed structures with the learned potential PET-MAD and D3(BJ) (125 atoms): 55 s on 8 vCPUs (AMD EPYC).", "single points of a molecule or a capped cluster in HSE06-D3(BJ), ωB97M-V, r²SCAN+rVV10, in a triple-zeta basis, in PySCF, 6 runs (2 to 11 atoms): 11 to 94 s each on 8 vCPUs (AMD EPYC, Intel Xeon).", "CCSD(T) of a molecule or a capped cluster in a triple-zeta basis, with MP2 in a quadruple-zeta one, in PySCF, 4 runs (2 to 9 atoms): 8 to 99 s each on 8 vCPUs (AMD EPYC, Intel Xeon).", "CCSD(T) of a molecule or a capped cluster in a triple-zeta basis, with MP2 in a quadruple-zeta one, in PySCF, 2 runs (11 atoms): 186 to 193 s each on 16 vCPUs (AMD EPYC)."]}